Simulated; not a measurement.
{"formula": "Ni5Ir2GaSi2", "space_group": "P4/mbm", "property": "plasma frequency and Fermi velocity", "method": {"name": "r²SCAN", "program": "The DFT code and BoltzTraP2 26.3.1", "known_error": "In our tests on 28 metals, its plasma frequencies missed the measured ones by 13% in the median and were mostly too high, most of all in the magnets Fe and FeSn, at 1.7 and 2.6 times the measured."}, "notes": ["BoltzTraP2 interpolated the bands from 1458 irreducible k-points. The sums over the Fermi surface are at 300 K, without spin–orbit coupling. The plasma frequency is Drude's, unscreened. All electrons are taken to have one mean free path λ, which isn't calculated. Correlations that make electrons heavier are left out.", "These are the figures of the magnetic order that is given, and can change much with that order."], "caution": "The crystal's structure or ground state is in some doubt; see the notes after the results.", "values": {"plasma_frequency_eV": 2.4, "rms_fermi_velocity_1e5_m_per_s": 1.89, "resistivity_times_mean_free_path_1e-16_ohm_m2": 18.3, "lowest_plasma_frequency_eV": 1.78, "highest_plasma_frequency_eV": 2.66, "resistivity_times_mean_free_path_along_best_axis_1e-16_ohm_m2": 15.5, "resistivity_times_mean_free_path_along_worst_axis_1e-16_ohm_m2": 28.7, "spin_polarisation_of_current_percent": -5}, "structure": {"cell": {"a": 8.115, "c": 3.605}, "sites": [["Ni", "2c", 0, 0.5, 0.5], ["Ni", "8j", 0.0708, 0.2026, 0.5], ["Ir", "4g", 0.1695, 0.6695, 0], ["Ga", "2a", 0, 0, 0], ["Si", "4g", 0.3745, 0.8745, 0]], "relaxed_in": "r²SCAN", "starting_structure": "a calculated one from the Alexandria database"}, "ground_state": {"method": "r²SCAN", "program": "dft", "energy_above_hull_meV_per_atom": 81, "magnetic_order": "ferromagnetic", "kind_of_order_is_decided_in_this_method": false}, "notes_on_the_results": {"notes": ["The plasma frequency is 2.66 eV in the ab plane and 1.78 along c, with a root mean square of 2.40.", "The resistivity times λ is 15.5 × 10⁻¹⁶ Ω m² in the ab plane and 28.7 along c, with a harmonic mean of 18.3.", "The mean plasma frequency is 1.65 eV for the majority spin and 1.74 eV for the minority spin, which add in squares. In these sums the two spins have 0.22 and 0.51 states per eV and atom, with root-mean-square velocities of 2.35 and 1.64 × 10⁵ m/s. With one relaxation time, the current's spin polarisation is 5%, in favour of the minority spin.", "The remaining notes are on the crystal's structure and ground state.", "The magnetic order is undecided, since the lowest states are too close to rank with confidence. DFT often gives a metal weak moments that the real one lacks, so this one's may not be real."]}, "run_times": {"this_property": ["r²SCAN single point with band energies, 18 runs (20 atoms, 400 k-points, spin-polarised): from 49 s (bands at 45 k-points) to 2.6 min (bands at 160 k-points) on 16 vCPUs (Intel Xeon), summing to 29 min.", "BoltzTraP2, band interpolation and Boltzmann transport, 5 runs (20 atoms, 21 bands): from 4 s (45 irreducible k-points) to 18 s (1,458 irreducible k-points) on 4 vCPUs (AMD EPYC), summing to 39 s.", "Together these used 7.8 vCPU-hours."]}}